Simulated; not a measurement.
{"formula": "Ba5Mg4In", "space_group": "P4/mmm", "property": "relaxed structure and formation energy", "method": {"name": "r²SCAN", "program": "dft", "known_error": "On alloys and other crystals with few anions or none in our tests, it missed measured formation enthalpies by 0.05 eV per atom and volumes by 1.5% on average. Its competing phases and elements may have used any of our builds. Put on one zero, their energies agreed within 0.13 meV per atom in nine of ten, but about one magnetic run in fifty ended in another state."}, "notes": ["A learned potential took the relaxation's first steps, and DFT finished it. No distortion of lower symmetry was looked for, except any that an order of spins or orbitals brings, so the crystal may be unstable against one.", "The hull is built from a list of measured and predicted phases of these elements, in the same method. Most of those were relaxed by a learned potential and then loosely by DFT, which in a few left the potential's cell as it was.", "The states at the Fermi level are averaged over about 0.1 eV.", "A label such as Ba1 counts that element's sites, in the structure's order.", "The formation energy is relative to bcc Ba, hcp Mg and tetragonal In.", "Our list of phases has no other structure of this formula, so none was compared."], "values": {"formation_energy_eV_per_atom": -0.149, "energy_above_hull_meV_per_atom": 49, "cohesive_energy_eV_per_atom": 2.09, "band_gap_eV": 0.0, "states_at_fermi_level_per_eV_per_atom": 0.77, "unenhanced_sommerfeld_coefficient_mJ_per_K2_per_mol_of_atoms": 1.82, "density_g_per_cm3": 3.62, "volume_Å3_per_atom": 41.26, "magnetic_order": "none", "dimensions_of_bonding": 3, "is_polar": false, "nearest_neighbours_Å": {"Ba–In": 3.68, "Ba–Mg": 3.78}, "neighbours": {"Ba1": "8 Mg at 3.78 Å and 6 Ba (4 at 4.34 and 2 at 4.44 Å)", "Ba2": "8 Mg (4 at 3.78 and 4 at 3.80 Å) and 6 Ba (4 at 4.34, 1 at 4.44 and 1 at 4.47 Å)", "Ba3": "4 In at 3.68 Å, 4 Mg at 3.82 Å and 6 Ba (1 at 4.06, 4 at 4.34 and 1 at 4.47 Å)", "Mg1": "8 Ba (4 at 3.78 and 4 at 3.80 Å)", "Mg2": "8 Ba (4 at 3.78 and 4 at 3.82 Å)", "In": "8 Ba at 3.68 Å [cube]"}, "lowest_mixture_of_other_formulas": [{"formula": "BaMg2", "space_group": "P6_3/mmc", "share_of_atoms": 0.6, "formation_energy_eV_per_atom": -0.097, "structure_is_from": "the Materials Project"}, {"formula": "Ba28In11", "space_group": "Imm2", "share_of_atoms": 0.354, "formation_energy_eV_per_atom": -0.395, "structure_is_by_analogy": true}, {"formula": "Ba", "share_of_atoms": 0.045}], "energy_above_that_mixture_meV_per_atom": 49}, "structure": {"cell": {"a": 4.342, "c": 21.883}, "sites": [["Ba", "1a", 0, 0, 0], ["Ba", "2g", 0, 0, 0.203], ["Ba", "2g", 0, 0, 0.4072], ["Mg", "2h", 0.5, 0.5, 0.1006], ["Mg", "2h", 0.5, 0.5, 0.3037], ["In", "1d", 0.5, 0.5, 0.5]], "relaxed_in": "r²SCAN", "before_relaxation": {"source": "a calculated one from the Alexandria database", "space_group": "P4/mmm", "cell": {"a": 4.341, "c": 21.778}, "sites": [["Ba", "1a", 0, 0, 0], ["Ba", "2g", 0, 0, 0.2023], ["Ba", "2g", 0, 0, 0.4053], ["Mg", "2h", 0.5, 0.5, 0.1002], ["Mg", "2h", 0.5, 0.5, 0.303], ["In", "1d", 0.5, 0.5, 0.5]]}}, "notes_on_the_results": {"notes": ["The relaxed crystal is itself among the listed phases, one from Alexandria.", "No lower state came from starting with parallel or opposed spins."]}, "run_times": {"relaxation_and_ground_state": ["The learned potential PET-MAD, first guess at the structure, which DFT may not use (10 atoms): 11 s on 4 vCPUs (Intel Xeon).", "r²SCAN single point, 8 runs (10 atoms): from 9 s (100 k-points, light settings) to 45 s (98 k-points, spin-polarised, light settings) on 4 vCPUs (AMD EPYC), summing to 3.4 min.", "r²SCAN single point, 2 runs (20 atoms, spin-polarised, light settings): 14 s (49 k-points) and 17 s (50 k-points) on 16 vCPUs (AMD EPYC).", "r²SCAN relaxation, 2 runs (10 atoms, 4 steps): 9 s (98 k-points) and 18 s (256 k-points) on 16 vCPUs (AMD EPYC).", "r²SCAN single point with band energies (10 atoms, 128 k-points, bands at 75 k-points): 13 s on 16 vCPUs (AMD EPYC).", "Together these used 33 vCPU-minutes."]}}